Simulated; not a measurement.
{"formula": "Rb3Ho3HfS8", "space_group": "R-3m", "property": "effective masses", "method": {"name": "r²SCAN+rVV10 without spin–orbit coupling or phonons, as the bare bands' conductivity masses, averaged over each edge's carriers at 300 K", "program": "Our DFT code and BoltzTraP2 26.3.1", "known_error": "We have no test with 4f electrons in the core, and in our tests against HSE06 with spin–orbit coupling, r²SCAN's mean masses were 8% off for the electrons of 12 semiconductors and 13% off for the holes of nine, which were mostly too light."}, "notes": ["A carrier's mass is the harmonic mean over directions.", "The distance to the next band is the least at one k-point, among the states within 0.1 eV of the edge.", "Real 4f levels, which are left out, can lie within the gap, and then take the place of a band edge.", "Spin–orbit coupling splits a degenerate valence top, and can make the holes' density-of-states mass lighter.", "The remaining notes are on the crystal's structure and ground state.", "Ho is calculated as trivalent, with its 4f electrons held in the core, so their moment and levels are left out. Its PAW file is pslibrary's, regenerated with an added f projector that was set by agreement with VASP.", "The gap in r²SCAN+rVV10 is usually too narrow, but the 4f levels that are left out, above all Pr's and Tb's, can really lie inside a wide gap, and make the real one narrower still.", "The ground state's values with spin–orbit coupling are our DFT code's without it, plus the changes that VASP finds in r²SCAN, since our DFT code can't add it with our PAW files that hold 4f electrons in the core."], "structure": {"cell": {"a": 7.839, "c": 23.21}, "sites": [["Rb", "9d", 0.5, 0, 0.5], ["Ho", "9e", 0.5, 0, 0], ["Hf", "3a", 0, 0, 0], ["S", "6c", 0, 0, 0.2693], ["S", "18h", 0.1582, 0.8418, 0.0617]], "relaxed_in": "r²SCAN+rVV10", "starting_structure": "a calculated one from the Alexandria database"}, "values": {"electron_mass_mₑ": 0.63, "electron_masses_by_direction_mₑ": {"in the ab plane": 0.51, "along c": 1.2}, "electron_density_of_states_mass_mₑ": 0.64, "effective_density_of_conduction_states_at_300_K_per_cm3": 1.3e+19, "conduction_bottom_at": "Γ", "distance_to_the_next_conduction_band_eV": 0.24, "hole_mass_mₑ": 0.85, "hole_masses_by_direction_mₑ": {"in the ab plane": 0.58, "along c": 11}, "hole_density_of_states_mass_mₑ": 2.0, "effective_density_of_valence_states_at_300_K_per_cm3": 7.2e+19, "valence_top_at": "Γ", "distance_to_the_next_valence_band_eV": 0.0}, "ground_state": {"method": "r²SCAN+rVV10", "program": "our DFT code", "energy_above_hull_meV_per_atom": 3, "magnetic_order_without_4f_moments": "none"}, "notes_on_the_results": {"notes": ["Two bands meet at the valence top, to within 5 meV."]}, "run_times": {"this_property": ["Our DFT code, r²SCAN+rVV10 single point with band energies, 5 runs (15 atoms, 25 k-points): from 8 s (bands at 24 k-points) to 41 s (bands at 320 k-points) on 16 vCPUs (Intel Xeon), summing to 1.8 min.", "Our DFT code, r²SCAN+rVV10 single point with band energies (15 atoms, 25 k-points, bands at 12 k-points): 22 s on 4 vCPUs (Intel Xeon).", "BoltzTraP2, band interpolation and Boltzmann transport (15 atoms, 6 bands, 207 irreducible k-points): 11 s on 4 vCPUs (AMD EPYC).", "Together these used 31 vCPU-minutes."]}}